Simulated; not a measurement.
{"material": "amorphous Si₇₁Al₂₉ oxide", "family": "silicate glasses and oxynitrides", "design": {"base": "Si", "second": "Al", "second_percent": 29, "third": null, "third_percent": 0, "fourth": null, "fourth_percent": 0, "nitrogen": 0}, "nominal_atomic_percent": {"Al": 10.16, "O": 64.97, "Si": 24.87}, "method": "One cell of this glass, which learned potentials quenched from the melt and DFT then relaxed. One cell's values scatter about the glass's. Springs kept the hot anions from pairing. So fast a quench leaves more disorder than a real glass has, and the composition may really crystallise or unmix. VASP then calculated the cells in r²SCAN+rVV10 at one k-point, without spin. A cell counts as relaxed if no force is over 0.15 eV/Å. A learned potential proposes how the ions follow a strain or a field, and directions in which it slides are pinned. That can leave one cell's modulus a fifth too high. The moduli are Voigt's averages, an upper bound. Neighbours are counted within 1.32 times the cation's usual distance to its three nearest anions, and their means are over the cations. The mean bond length averages each kind of bond's median. The formation energy is from the elements' crystals and molecules, whose runs had their own cutoff and k-meshes, with no correction. The electrons' responses are plain r²SCAN's. The spectrum is of independent electrons on a finer mesh, with the empty bands raised by HSE06's shift. Tauc's line is fitted where α is 30,000 to 200,000 per cm, and no gap is given where it ends well below the cells' lowest transitions. The index is at 633 nm, from ε∞ in a finite field, with that spectrum's dispersion.", "check_against_measurements": {"summary": "Against measurements on dense films and bulk glasses of oxides and oxynitrides, this method's mean error, and its root-mean-square error in a change, were: density 1% low and 5% (45 cases); Young's modulus 18% low and 21% (29 cases); index 1% high and 3% (34 cases); dielectric constant κ 3% low and 37% (76 cases); Tauc gap 13% low and 23% (31 cases, and 1 with no value). Over amorphous materials of all sorts, they were 1% high and 2% for 50 bond lengths, and 1% high and 13% for 53 coordination numbers. No formation energy or thermal conductivity was compared.", "properties": {"density": {"bar": "met", "least_change_taken_as_resolved": "12%"}, "Young's modulus": {"bar": "missed, with an error in a change of 21% (23% among films), against a bar of 11% and 64% for predicting no change", "least_change_taken_as_resolved": "26%"}, "refractive index": {"bar": "missed, with an error in a change of 4.1% among films, against a bar of 3.5% and 19% for predicting no change", "least_change_taken_as_resolved": "7%"}, "dielectric constant κ": {"bar": "missed, with an error in a change of 37% (45% among films), against a bar of 15% and 90% for predicting no change", "least_change_taken_as_resolved": "57%"}, "Tauc gap": {"bar": "missed, with an error in a change of 23%, against a bar of 9% and 39% for predicting no change", "least_change_taken_as_resolved": "26%"}, "mean bond length": {"bar": "missed, with an error in a change of 2.7% among films, against a bar of 2% and 22% for predicting no change", "least_change_taken_as_resolved": "4%"}, "mean coordination number": {"bar": "missed, with an error in a change of 13% (15% among films), against a bar of 10% and 69% for predicting no change", "least_change_taken_as_resolved": "17%"}}}, "atoms_in_the_cell": {"Al": 10, "O": 65, "Si": 25}, "density_g_per_cm3": 2.327, "youngs_modulus_gpa": 67.453, "mean_coordination": 4.057, "mean_bond_length_angstrom": 1.67, "formation_energy_ev_per_atom": -2.991, "static_dielectric_constant": 4.392, "refractive_index": 1.495, "tauc_gap_ev": 6.715, "bulk_modulus_gpa": 38.359, "shear_modulus_gpa": 27.944, "electronic_dielectric_constant": 2.21, "hse06_gap_between_levels_at_gamma_ev": 6.082, "failures": [], "structure_from_the_learned_potential": {"cubic_cell_side_angstrom": 11.331, "positions_angstrom": {"Al": [[11.025, 10.343, 7.172], [9.996, 1.453, 0.72], [10.044, 6.283, 2.643], [9.907, 3.835, 7.859], [3.651, 4.714, 0.926], [0.16, 10.14, 4.461], [0.452, 4.225, 1.952], [5.732, 2.761, 6.887], [10.826, 9.998, 10.464], [11.273, 1.619, 6.275]], "O": [[8.175, 3.619, 4.275], [5.615, 4.132, 3.617], [10.733, 9.06, 5.742], [3.252, 8.637, 8.64], [4.096, 6.146, 8.889], [3.189, 3.281, 4.112], [8.917, 7.896, 7.008], [9.868, 2.632, 9.096], [10.139, 9.573, 8.727], [7.932, 1.148, 5.138], [1.722, 6.531, 7.865], [9.851, 9.502, 0.463], [8.844, 5.107, 8.199], [1.14, 9.624, 10.754], [9.702, 0.348, 1.954], [3.695, 9.467, 0.169], [3.319, 8.987, 6.178], [8.592, 7.03, 2.093], [9.991, 4.679, 1.816], [6.138, 10.807, 4.124], [0.466, 6.165, 2.486], [6.758, 8.157, 3.981], [5.773, 9.383, 1.902], [0.046, 2.543, 1.046], [1.044, 2.317, 9.907], [10.91, 0.059, 5.61], [7.565, 9.399, 8.762], [4.352, 3.076, 0.703], [2.392, 1.429, 0.654], [5.675, 7.942, 9.958], [8.79, 2.621, 0.471], [4.724, 0.382, 1.249], [4.731, 3.998, 6.201], [11.023, 6.423, 6.162], [5.227, 1.606, 7.962], [7.408, 3.123, 6.807], [10.567, 0.521, 10.52], [7.421, 4.338, 1.804], [10.994, 9.597, 2.915], [1.784, 4.954, 5.649], [9.376, 7.279, 4.338], [2.282, 7.265, 10.47], [3.019, 5.729, 2.243], [5.294, 10.378, 8.615], [8.836, 7.297, 9.582], [1.95, 8.124, 1.534], [6.784, 1.883, 2.898], [1.866, 10.177, 4.424], [0.702, 3.675, 3.548], [1.821, 4.098, 0.625], [8.489, 9.549, 2.824], [4.159, 1.017, 10.159], [1.351, 2.349, 5.737], [4.236, 8.998, 3.84], [2.132, 7.557, 4.086], [6.221, 10.26, 10.95], [4.725, 5.762, 0.04], [11.247, 0.778, 7.924], [0.207, 4.358, 7.673], [1.172, 9.656, 7.541], [5.424, 1.921, 5.08], [9.851, 2.757, 6.267], [8.758, 5.115, 10.908], [6.642, 5.63, 9.484], [3.138, 11.247, 7.853]], "Si": [[5.281, 6.35, 9.994], [8.206, 8.042, 3.278], [8.344, 2.666, 5.602], [2.272, 8.655, 0.033], [8.25, 5.763, 9.515], [1.994, 6.908, 2.593], [0.904, 5.55, 6.872], [6.565, 0.999, 4.248], [11.032, 1.593, 9.328], [2.799, 7.113, 8.923], [2.848, 8.941, 4.637], [8.709, 4.154, 0.841], [8.855, 8.5, 8.525], [10.027, 7.619, 5.861], [9.788, 10.081, 1.967], [5.732, 9.359, 3.497], [4.65, 3.433, 4.712], [6.162, 9.43, 9.569], [1.403, 2.563, 0.136], [4.002, 1.54, 0.362], [1.721, 3.572, 4.777], [5.039, 10.197, 0.727], [2.747, 9.69, 7.528], [4.449, 0.429, 8.677], [7.013, 3.498, 3.098]]}}, "structure_relaxed_by_dft": {"cubic_cell_side_angstrom": 11.282, "positions_angstrom": {"Al": [[10.962, 10.291, 7.125], [9.952, 1.435, 0.723], [9.989, 6.259, 2.638], [9.865, 3.815, 7.809], [3.642, 4.702, 0.959], [0.144, 10.082, 4.423], [0.44, 4.215, 1.938], [5.711, 2.782, 6.865], [10.764, 9.958, 10.41], [11.229, 1.598, 6.235]], "O": [[8.154, 3.61, 4.231], [5.593, 4.141, 3.6], [10.689, 8.999, 5.701], [3.229, 8.609, 8.626], [4.089, 6.121, 8.848], [3.18, 3.253, 4.071], [8.865, 7.852, 6.962], [9.82, 2.619, 9.049], [10.09, 9.539, 8.679], [7.905, 1.136, 5.097], [1.71, 6.509, 7.83], [9.77, 9.461, 0.443], [8.817, 5.104, 8.128], [1.121, 9.575, 10.713], [9.717, 0.338, 1.979], [3.686, 9.437, 0.156], [3.33, 8.985, 6.161], [8.545, 7.003, 2.053], [9.939, 4.656, 1.813], [6.087, 10.757, 4.103], [0.458, 6.138, 2.475], [6.714, 8.103, 3.983], [5.762, 9.308, 1.885], [0.038, 2.547, 1.023], [1.061, 2.31, 9.85], [10.837, 0.051, 5.564], [7.523, 9.358, 8.699], [4.346, 3.07, 0.76], [2.38, 1.424, 0.677], [5.653, 7.92, 9.934], [8.726, 2.582, 0.482], [4.709, 0.372, 1.286], [4.705, 4.013, 6.179], [10.972, 6.364, 6.121], [5.192, 1.626, 7.931], [7.391, 3.115, 6.77], [10.534, 0.519, 10.477], [7.371, 4.34, 1.769], [10.944, 9.479, 2.891], [1.795, 4.922, 5.615], [9.327, 7.215, 4.302], [2.269, 7.22, 10.443], [3.014, 5.706, 2.277], [5.257, 10.348, 8.578], [8.821, 7.27, 9.545], [1.962, 8.101, 1.554], [6.744, 1.879, 2.863], [1.849, 10.155, 4.404], [0.68, 3.642, 3.528], [1.826, 4.095, 0.627], [8.441, 9.514, 2.83], [4.149, 1.028, 10.146], [1.367, 2.315, 5.711], [4.192, 8.95, 3.798], [2.091, 7.529, 4.11], [6.214, 10.245, 10.903], [4.703, 5.741, 0.055], [11.205, 0.768, 7.877], [0.222, 4.32, 7.649], [1.156, 9.6, 7.493], [5.412, 1.934, 5.062], [9.825, 2.745, 6.222], [8.766, 5.069, 10.833], [6.625, 5.606, 9.45], [3.092, 11.222, 7.857]], "Si": [[5.268, 6.327, 9.962], [8.148, 7.996, 3.251], [8.318, 2.655, 5.558], [2.263, 8.621, 0.046], [8.233, 5.737, 9.462], [1.979, 6.883, 2.613], [0.91, 5.511, 6.838], [6.53, 0.994, 4.216], [10.992, 1.588, 9.28], [2.786, 7.08, 8.893], [2.826, 8.916, 4.629], [8.671, 4.126, 0.826], [8.815, 8.462, 8.476], [9.979, 7.561, 5.821], [9.745, 10.017, 1.959], [5.695, 9.301, 3.482], [4.628, 3.44, 4.691], [6.135, 9.403, 9.527], [1.407, 2.561, 0.132], [3.995, 1.537, 0.403], [1.716, 3.54, 4.743], [5.031, 10.152, 0.729], [2.728, 9.663, 7.512], [4.418, 0.453, 8.656], [6.978, 3.495, 3.064]]}}, "run_times": ["melt and quench on the learned potential PET-MAD-S 1.6, 3 runs (100 atoms): 3,756 to 4,648 s each on 4 vCPUs (Intel Xeon).", "r²SCAN+rVV10 relaxation in VASP, 6 runs (97 to 100 atoms): 275 to 786 s each on 16 vCPUs (AMD EPYC, Intel Xeon).", "r²SCAN response to a field in VASP, 4 runs (97 to 100 atoms): 789 to 2,468 s each on 16 vCPUs (AMD EPYC, Intel Xeon).", "r²SCAN response to a field in VASP (again, by damped steps, as the Born charges had missed their sum rule) (100 atoms): 1,087 s on 16 vCPUs (Intel Xeon).", "r²SCAN+rVV10 force constants in VASP, 4 runs (97 to 100 atoms): 350 to 526 s each on 16 vCPUs (AMD EPYC, Intel Xeon).", "r²SCAN+rVV10 elastic constants in VASP, 6 runs (97 to 100 atoms): 582 to 709 s each on 16 vCPUs (AMD EPYC, Intel Xeon).", "HSE06 levels in VASP, 4 runs (97 to 100 atoms): 104 to 177 s each on 16 vCPUs (AMD EPYC, Intel Xeon).", "r²SCAN optical spectrum in VASP, 4 runs (97 to 100 atoms): 331 to 830 s each on 16 vCPUs (AMD EPYC, Intel Xeon).", "melt and quench on the learned potential PET-MAD-S 1.6 (with VASP's single points, to correct its pressure), 3 runs (97 to 100 atoms): 5,642 to 8,806 s each on 4 vCPUs (AMD EPYC)."]}